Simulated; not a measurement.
{"formula": "MgIn3Sn4", "space_group": "P4/mmm", "property": "Bader charges", "method": {"name": "r²SCAN, with Bader's analysis of the density", "program": "our DFT code", "known_error": "In our tests on over 100 crystals, our DFT code's and VASP's mean charges of an element differed by 0.01 e in the median, and by about 0.3 e at most, in perchlorates, where our DFT code's match a calculation with all the electrons."}, "notes": ["Sites are numbered by element in the order of the structure's list, and are given only where an element's atoms differ by 0.05 e or more.", "A Bader charge is not an oxidation state: in a salt it's usually smaller, and in an alloy it also counts how the atoms share the space.", "Our own script averages the atoms' charges, and gives any maximum of the density on a bond between two like atoms of a non-metal or metalloid to those atoms.", "Electrons between the atoms, as in an electride, count as an atom's unless the density has a maximum there.", "The values leave out spin–orbit coupling.", "The remaining notes are on the crystal's structure and ground state.", "r²SCAN puts grey tin, the reference for Sn, about 0.1 eV per atom too far below white tin, the metal (against the real difference in Mehl et al., arXiv:2010.07168). So a metal's formation energy can be about 0.1 eV too high for each Sn atom, as our fit to measured intermetallics also finds, with a wide scatter. That changes its energy above the hull only where elemental Sn is a competing phase."], "values": {"mean_charges_e": {"Mg": 1.46, "In": 0.13, "Sn": -0.46}, "charges_of_unlike_sites_e": {"Sn1": -0.82, "Sn2": -0.11}, "mean_basin_volumes_Å3": {"Mg": 7.9, "In": 25.1, "Sn": 31.2}}, "structure": {"cell": {"a": 3.43, "c": 17.693}, "sites": [["Mg", "1a", 0, 0, 0], ["In", "1b", 0, 0, 0.5], ["In", "2g", 0, 0, 0.2441], ["Sn", "2h", 0.5, 0.5, 0.1138], ["Sn", "2h", 0.5, 0.5, 0.3728]], "relaxed_in": "r²SCAN", "starting_structure": "a calculated one from the Alexandria database"}, "ground_state": {"method": "r²SCAN", "program": "our DFT code", "energy_above_hull_meV_per_atom": 119, "magnetic_order": "none"}, "run_times": {"this_property": ["Our DFT code, r²SCAN single point with Bader charges (8 atoms, 484 k-points): 25 s on 4 vCPUs (AMD EPYC)."]}}